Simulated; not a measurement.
{"formula": "Co2PtSi4", "space_group": "R-3m", "property": "electric field gradients and quadrupole couplings", "method": {"name": "r²SCAN", "program": "dft", "known_error": "These runs use's own PAW data, which differ from the ground state's."}, "notes": ["The gradients are for atoms at rest. Vzz is the tensor's principal value of largest size. A coupling is the size of eQVzz/h, for the isotope's tabulated quadrupole moment Q (Stone, IAEA, INDC(NDS)-0833, 2021). A site's number counts its element's sites in the structure's order.", "Spin–orbit coupling is left out, which can move the gradients at and beside Pt. In our tests it moved some heavy elements' by next to nothing, and Bi's in Bi₂Se₃ by over half.", "We haven't compared a gradient at Pt with measurement, so the known error doesn't cover it.", "The remaining notes are on the crystal's structure and ground state.", "r²SCAN puts the magnetic metals Cr, Fe and Co too low in energy beside many of their compounds, so one that has been made can seem unstable, most of all where that element is among its competing phases."], "caution": "Some of these results are doubtful; see the notes after them.", "values": {"sites": {"Co": {"Vzz_1e21_V_per_m2": -3.4, "asymmetry": 0.0, "isotope": "59Co", "quadrupole_coupling_size_MHz": 34.5, "highest_NQR_line_MHz": 7.39}, "Pt": {"Vzz_1e21_V_per_m2": -35.7, "asymmetry": 0.0, "Vzz_axis": "along c (towards a neighbouring Co)"}, "Si1": {"Vzz_1e21_V_per_m2": -1.45, "asymmetry": 0.0}, "Si2": {"Vzz_1e21_V_per_m2": 2.17, "asymmetry": 0.0}}}, "structure": {"cell": {"a": 3.601, "c": 24.892}, "sites": [["Co", "6c", 0, 0, 0.1021], ["Pt", "3a", 0, 0, 0], ["Si", "6c", 0, 0, 0.1946], ["Si", "6c", 0, 0, 0.3916]], "relaxed_in": "r²SCAN", "starting_structure": "a calculated one from the Alexandria database"}, "ground_state": {"method": "r²SCAN", "program": "dft", "energy_above_hull_meV_per_atom": 82, "magnetic_order": "none"}, "notes_on_the_results": {"notes": ["By Löwdin's projections in the DFT code, Pt's d orbitals hold 8.93 electrons, and dxy + dx²−y² − (dxz + dyz)/2 − dz² is +0.12, with z along the axis of Vzz. These counts move charge from anions to cations, so they compare only between sites with like neighbours, and to about 0.03 electron. A positive imbalance makes Vzz more positive, but uneven p orbitals, which aren't counted, often outweigh it.", "The gradient at Pt is what is left of large parts that cancel.", "At Co, Si1 and Si2, a coarser mesh of k-points may change the gradient by up to a quarter, or by 0.04 × 10²¹ V/m² where it is small."]}, "run_times": {"this_property": ["r²SCAN single point with electric field gradients (7 atoms, 5,488 k-points): 2.4 min on 4 vCPUs (Intel Xeon).", "r²SCAN single point with electric field gradients on a coarser k-mesh as a check (7 atoms, 2,700 k-points): 53 s on 4 vCPUs (Intel Xeon).", "r²SCAN single point (7 atoms, 968 k-points): 23 s on 4 vCPUs (Intel Xeon).", "Together these used 15 vCPU-minutes."]}}